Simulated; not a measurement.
{"formula": "Sc4Co2Ru", "space_group": "R-3m", "property": "magnetocrystalline anisotropy and orbital moments", "method": {"name": "r²SCAN with spin–orbit coupling, in the projected form, by second variation, summed by tetrahedra", "program": "dft", "known_error": "On 20 ferromagnetic metals in our tests, given their measured structures and orders, it had the measured easy direction for 16 and the anisotropy constant within a factor of two for 10, but another order can reverse its sign. r²SCAN has no unique form for spins that can tilt. On 60 random magnets with small cells, in the DFT code but with smearing, older PAW data and coarser k-meshes, the spin–orbit part in its multicollinear form, which we trust less, differed from the projected form's by a median of 21%, and had the other sign for 6. In the projected form, second variation came within 10% of self-consistent runs for 56 of the 58 of those that had both."}, "notes": ["The anisotropy is for 0 K, and includes the dipolar energy. We haven't tested the orbital moments against measurements.", "An element's sites are numbered as they come in the structure.", "The remaining notes are on the crystal's structure and ground state.", "r²SCAN puts the magnetic metals Cr, Fe and Co too low in energy beside many of their compounds, so one that has been made can seem unstable, most of all where that element is among its competing phases."], "caution": "The crystal's structure or ground state is in some doubt; see the notes after the results.", "structure": {"cell": {"a": 4.462, "c": 21.262}, "sites": [["Sc", "6c", 0, 0, 0.1263], ["Sc", "6c", 0, 0, 0.3782], ["Co", "6c", 0, 0, 0.2532], ["Ru", "3a", 0, 0, 0]], "relaxed_in": "r²SCAN", "starting_structure": "a calculated one from the Alexandria database"}, "values": {"anisotropy_constant_MJ_per_m3": 0.15, "anisotropy_energy_meV_per_magnetic_atom": 0.055, "easy_axis": "c", "direction_is_clear_of_the_k_point_error": true, "orbital_moments_μB": {"spins along c": {"Sc1": -0.007, "Sc2": -0.008, "Co": 0.042, "Ru": 0.003}, "spins along a": {"Sc1": -0.001, "Sc2": -0.004, "Co": 0.036, "Ru": 0.005}}}, "ground_state": {"method": "r²SCAN", "program": "dft", "energy_above_hull_meV_per_atom": 169, "magnetic_order": "antiferromagnetic", "kind_of_order_is_decided_in_this_method": false}, "notes_on_the_results": {"notes": ["In the calculated order, spins are parallel out to 4.46 Å, and opposed in all of the Co–Co pairs at 4.49 Å and in none at 6.18 Å. The real crystal's pattern can be another.", "Spin–orbit coupling is added to the collinear state by second variation. In r²SCAN the spin moments within atomic spheres are Sc1 ±0.14, Sc2 ±0.21, Co ±0.85, Ru ±0.15 μB.", "The easy axis is c. Spins at right angles to it, along a, cost 0.055 meV per magnetic atom more, so K = 0.145 MJ/m³, to within about 0.034 from the k-points and how they are summed.", "In meV per magnetic atom, the energy along a less that along c is made of +0.0282 from spin–orbit coupling in second variation with smearing, +0.0259 from removing the smearing and +0.0013 from the dipolar fields between the atoms (without a sample's shape). Half the change in each element's spin–orbit energy is Sc +0.0064, Co +0.0342, Ru −0.0078. That splits what two elements cause together equally between them, and would add up to the first part if second order were exact. The shares leave out what removing the smearing adds, so they are at best a rough guide to which element causes the anisotropy.", "Orbital moments are means over a site's atoms, projected on orthogonalised (Löwdin) atomic orbitals, in second variation, and positive where parallel to the atom's spin.", "The dipolar part is summed over the spin density of the run without spin–orbit coupling. It leaves out each atom's field on itself, taking an atom to be all the points that lie nearest to it.", "In its projected form, r²SCAN sees the spin density only along the direction that is being tested, so a tilt of the spins away from that direction has no exchange field.", "The moments in this calculation differ from the ground state's by up to 0.16 μB, so it may be in another electronic state, with another anisotropy.", "The finest k-mesh has 1,352 points. The directions' energies are summed on it by tetrahedra, which have no smearing but converge more slowly with the k-mesh. The density, the spin and orbital moments and the elements' shares have a Gaussian smearing of 0.1 eV. The PAW data and the cutoff, of 561 eV, are the defaults of the DFT code.", "The remaining notes are on the crystal's structure and ground state.", "The magnetic order is undecided, since the lowest states are too close to rank with confidence. Only some starts reach its moments, and DFT often gives such a metal moments that the real one lacks, so this one's may not be real."]}, "run_times": {"this_property": ["r²SCAN single point (14 atoms, 169 k-points, spin-polarised): 76 s on 4 vCPUs (Intel Xeon).", "NumPy and SciPy, dipolar sum over the spin density: 15 s on 4 vCPUs (Intel Xeon).", "r²SCAN single point with force-theorem magnetic anisotropy, continued from the converged state, 2 runs (14 atoms, 169 k-points, spin-polarised): 2.5 min and 12 min (1,352-point k-mesh for the non-self-consistent bands) on 4 vCPUs (Intel Xeon).", "Together these used 66 vCPU-minutes."]}}